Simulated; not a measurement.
{"material": "amorphous Sn₇₆Ga₂₄ oxide", "nominal_atomic_percent": {"Ga": 8.33, "O": 65.28, "Sn": 26.39}, "how_its_cells_were_made": "The learned potential PET-MAD-S 1.6 cooled 6 melts of about 98 atoms (starting temperature 3300 to 3800 K) at 73 to 85 K/ps, with its pressure corrected to DFT's, to 45% of their starting temperature, and then to 300 K in a few ps. VASP, in r²SCAN+rVV10 without spin, then relaxed each glass's atoms and volume at 0 K. Springs kept the hot anions from pairing. So fast a quench leaves more disorder than a real glass has, and the composition may really crystallise or unmix.", "cell": "Number 2 of 6. One cell's values scatter about the glass's.", "atoms_in_the_cell": {"Ga": 8, "O": 64, "Sn": 26}, "structure": {"method": "A learned potential's quench, last relaxed in r²SCAN+rVV10 by our DFT code.", "cubic_cell_side_angstrom": 10.572, "positions_angstrom": {"Ga": [[6.1, 2.44, 5.93], [7.57, 9.03, 4.02], [7.72, 3.52, 3.91], [3.97, 0.68, 7.14], [9.78, 4.18, 8.98], [10.48, 5.07, 4.18], [6.48, 1.71, 9.28], [1.29, 0.24, 6.46]], "O": [[5.3, 0.7, 10.37], [2.56, 0.92, 0.44], [3.44, 4.38, 4.24], [9.91, 8.39, 8.8], [8.28, 5.72, 8.6], [5.88, 9.07, 4.72], [2.51, 1.77, 6.17], [5.93, 3.11, 4.18], [6.19, 4.36, 6.67], [8.67, 4.87, 4.77], [7.99, 10.31, 2.71], [8.79, 2.46, 2.9], [6.12, 7.65, 8.73], [10.1, 0.17, 7.46], [5.09, 0.88, 5.6], [4.69, 9.6, 7.72], [0.21, 1.29, 2.14], [7.83, 1.07, 0.06], [9.64, 6.65, 0.12], [0.33, 6.92, 3.76], [7.88, 9.28, 7.78], [3.24, 1.64, 3.31], [8.82, 9.77, 5.11], [9.78, 5.12, 2.33], [2.89, 9.81, 5.18], [0.89, 3.66, 3.27], [9.03, 3.87, 7.29], [0.75, 5.3, 8.94], [4.08, 5.62, 9.39], [5.77, 3.0, 1.4], [7.05, 6.26, 0.43], [7.1, 4.75, 2.46], [3.44, 8.47, 10.34], [0.22, 0.29, 10.2], [2.07, 7.39, 8.26], [5.38, 0.51, 2.42], [5.63, 5.97, 4.1], [10.04, 6.57, 6.6], [7.89, 2.11, 5.43], [3.36, 3.6, 1.54], [0.15, 2.58, 8.34], [2.95, 9.55, 2.35], [3.24, 7.33, 3.51], [0.88, 4.34, 5.66], [5.68, 8.49, 1.76], [0.73, 9.08, 6.04], [0.39, 9.64, 3.28], [3.3, 4.86, 6.86], [7.66, 7.41, 6.02], [1.02, 3.32, 0.19], [7.91, 1.34, 8.16], [8.02, 9.11, 0.03], [2.34, 0.32, 8.1], [2.18, 6.88, 5.65], [0.09, 1.46, 5.22], [0.61, 8.46, 0.98], [1.98, 6.33, 0.71], [3.16, 3.11, 9.25], [5.17, 2.11, 7.71], [4.73, 7.16, 6.71], [8.98, 3.67, 0.04], [6.27, 3.59, 9.41], [4.69, 5.94, 1.63], [8.18, 7.58, 2.95]], "Sn": [[6.18, 8.61, 6.79], [4.17, 1.71, 1.27], [0.81, 7.34, 9.82], [2.11, 2.89, 4.61], [4.08, 7.66, 8.66], [4.69, 4.12, 8.13], [3.62, 7.73, 1.58], [4.29, 10.54, 4.0], [4.89, 4.24, 2.85], [1.35, 5.75, 7.03], [9.5, 8.58, 6.7], [3.95, 6.12, 5.2], [8.05, 5.48, 6.6], [9.58, 0.63, 3.68], [1.57, 1.69, 9.4], [7.13, 4.24, 0.49], [7.95, 7.39, 9.58], [6.47, 6.72, 2.35], [1.25, 10.31, 1.46], [10.27, 3.23, 1.68], [9.95, 7.1, 2.03], [2.62, 4.6, 10.54], [1.67, 8.39, 4.37], [6.7, 10.28, 1.1], [9.34, 1.97, 6.82], [9.01, 10.48, 9.28]]}}, "density": {"method": "The volume that VASP's r²SCAN+rVV10 gave after the learned potential's quench.", "known_error": "It was 4% from the measured density (root mean square) in 45 oxide glasses and dense films.", "g_per_cm3": 6.56}, "thermal_conductivity": {"method": "Calculated by the harmonic theory of Allen and Feldman, in r²SCAN+rVV10 without spin, by our plane-wave PAW DFT code. That relaxed the cell's atoms again at its volume, to 0.003 eV/Å, and found its force constants by perturbation theory, at 500 eV and Γ. They were interpolated to 4×4×4 wavevectors, with the long-ranged forces of the Born charges. A mode's diffusivity sums its couplings to the others by the heat flux, and we gave that sum's delta function a Gaussian's standard deviation of 1.1 meV, which is four spacings of the lower half of the modes. The modes have Bose–Einstein statistics, and the structure is frozen at every temperature. Anharmonicity, the long free paths of sound waves, any electrons' heat and a film's interfaces are left out.", "known_error": "It usually reads low, and it failed its check on films. For about 55 bulk oxide glasses at room temperature, it gave a median 0.8 of the measured value, and 0.65 to 1.1 for eight in ten. About a quarter of those were measured as diffusivities, which we multiplied by our own heat capacities. For 19 oxide and nitride films the median was 0.8 too, but that range was 0.5 to 1.6, and it predicted the changes between one laboratory's films no better than assuming none. In–Zn and In–Ga–Zn oxides read 0.45 to 0.75, and no oxide of Hf or Zr could be checked. Other temperatures are nearly unchecked, and the cold values can be much lower still, as Si₃N₄'s was at 100 K.", "at_300_k_w_per_m_k": 0.901, "along_x_y_and_z_at_300_k_w_per_m_k": [0.892, 0.89, 0.922], "by_temperature_w_per_m_k": {"100 K": 0.455, "150 K": 0.629, "200 K": 0.752, "250 K": 0.84, "300 K": 0.901, "400 K": 0.978, "500 K": 1.02, "600 K": 1.05}}, "dielectric_response": {"method": "Perturbation theory in r²SCAN+rVV10 by our DFT code, on a shifted 2×2×2 mesh, with the ions' part from the harmonic modes at Γ. One soft mode can dominate that part in a cell.", "known_error": "These weren't themselves checked against measurements. In 356 oxide cells both constants were a median 2% above those of a method in VASP, whose static constant erred by about 25% against measured oxides. That one was 1.6 to 1.8 times too high for five of nine films with much La or Zr, and only 0.4 to 0.6 of the four highest measured constants, those of Nb₂O₅, SrTa₂O₆, LaLuO₃ and a bismuth borate.", "electronic_dielectric_constant": 4.28, "static_dielectric_constant": 14.7, "mean_born_charges_e": {"Ga": 3.15, "O": -2.1, "Sn": 4.2}}, "run_times": ["r²SCAN+rVV10 relaxation, perturbation theory with a field and Allen–Feldman sums in our DFT code (98 atoms): 612 s on 16 vCPUs (AMD EPYC)."]}